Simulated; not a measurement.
{"formula": "LiCuZrS3", "space_group": "P2_1/m", "property": "effective masses", "method": {"name": "r²SCAN without spin–orbit coupling or phonons, as the bare bands' conductivity masses, averaged over each edge's carriers at 300 K", "program": "The DFT code and BoltzTraP2 26.3.1"}, "notes": ["A carrier's mass is the harmonic mean over directions.", "The distance to the next band is the least at one k-point, among the states within 0.1 eV of the edge.", "Coordinates of k are in the reciprocal axes of the conventional cell.", "The remaining notes are on the crystal's structure and ground state.", "r²SCAN puts Cu's and Ag's filled d levels too high, so such a compound's gap is typically 0.6 to 1.1 eV too narrow, and can close."], "caution": "Some of these results are doubtful; see the notes after them.", "structure": {"cell": {"a": 7.561, "b": 3.503, "c": 8.082, "beta": 102.99}, "sites": [["Li", "2e", 0.1395, 0.25, 0.1626], ["Cu", "2e", 0.5941, 0.25, 0.5902], ["Zr", "2e", 0.6873, 0.25, 0.2334], ["S", "2e", 0.1026, 0.25, 0.8506], ["S", "2e", 0.2551, 0.25, 0.507], ["S", "2e", 0.5741, 0.25, 0.8647]], "relaxed_in": "r²SCAN", "starting_structure": "a calculated one from the Alexandria database"}, "values": {"electron_mass_mₑ": 0.58, "electron_masses_by_direction_mₑ": {"at 14° from a": 0.44, "along b": 0.46, "at 14° from the normal to the ab plane": 1.5}, "electron_density_of_states_mass_mₑ": 0.66, "effective_density_of_conduction_states_at_300_K_per_cm3": 1.3e+19, "conduction_bottom_at": "zone-boundary point k = (0, 0, 0.5)", "distance_to_the_next_conduction_band_eV": 0.51, "hole_mass_mₑ": 0.86, "hole_masses_by_direction_mₑ": {"along b": 0.36, "at 15° from c": 1.8, "at 15° from the normal to the bc plane": 4.8}, "hole_density_of_states_mass_mₑ": 1.3, "effective_density_of_valence_states_at_300_K_per_cm3": 3.7e+19, "valence_top_at": "Γ", "distance_to_the_next_valence_band_eV": 0.26}, "ground_state": {"method": "r²SCAN", "program": "dft", "energy_above_hull_meV_per_atom": 72, "magnetic_order": "none"}, "notes_on_the_results": {"notes": ["The gap of these bands, 0.60 eV, is well under HSE06's with spin–orbit coupling, 1.12, so their edges may be other states than the real ones, or have other shapes.", "The remaining notes are on the crystal's structure and ground state.", "Started from a learned potential's guess instead, DFT relaxes the crystal into another form, with space group P2_1/m and 18.09 Å³ per atom, which is 4 meV per atom lower.", "The crystal lies 72 meV per atom above another structure of this formula, one from our own calculations in space group P2_1/m too but with its atoms arranged differently."], "on_the_method": {"known_error": "These bands' gap is far from HSE06's, which our tests don't cover, and a light band's mass can then be off by a factor of two or more."}}, "run_times": {"this_property": ["r²SCAN single point with band energies, 6 runs (12 atoms, 100 k-points): from 8 s (bands at 184 k-points) to 19 s (bands at 320 k-points) on 16 vCPUs (Intel Xeon), summing to 73 s.", "BoltzTraP2, band interpolation and Boltzmann transport (12 atoms, 4 bands, 568 irreducible k-points): 35 s on 4 vCPUs (AMD EPYC).", "Together these used 22 vCPU-minutes."]}}